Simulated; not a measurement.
{"material": "amorphous B₀.₆Hf₀.₄O₁.₄₆N₀.₁₆ on Si", "family": "amorphous insulators on silicon, germanium and other cubic channels", "design": {"channel": "Si", "host": "B", "guest": "Hf", "share": 0.4, "nitrogen": 0.1}, "what": "one cell of amorphous B₀.₆Hf₀.₄O₁.₄₆N₀.₁₆", "formula": "Hf18B27N7O66", "method": "Quenched from the melt with the learned potential PET-MAD, which also gave the vibrations, and relaxed with its cell in r²SCAN (our DFT code). The gap with vibrations is from one snapshot, so its difference from the gap at rest is noisy. A gap is at Γ. It passes over one filled level for every 20 anions, and up to as many empty ones that are spread over fewer than ten atoms. The optical permittivity is from r²SCAN in VASP.", "check_against_measurements": {"summary": "This method failed its check, against internal photoemission from one group on 12 channels and photoemission from seven groups on silicon. Between channels, a change in the insulator's conduction edge over the channel's valence edge was 0.68 eV off (root mean square), where 0.5 was allowed and predicting no change gives 0.70. A change of insulator was 0.69 eV off for electrons, against 0.64, and 0.87 for holes, against 0.92. Without silica, both were about twice as far off as predicting no change. Against internal photoemission, the conduction edges of insulators other than silica lay 0.5 eV too low on silicon, on average, and 0.5 eV too high on germanium. Barriers for holes were 0.7 eV too high on average, and Al₂O₃'s and HfO₂'s on silicon 0.9 to 2.3 eV too high. Nine of the alloy channels weren't compared, SiGe among them. The channel's gap, which the barrier for electrons subtracts, is unchecked, as are the density, the permittivity and the bonds.", "properties": {}}, "caveats": ["By our own rule, a cell is partly crystallised if its cations' strongest Bragg peak is over half a perfect crystal's. Glassy ones have 0.15 to 0.4 of it, and some lie between.", "The hybrid's gaps of these glasses can miss those of real films by about 2 eV either way. Silica's is 9.9 eV against a measured 8.9 (Afanas'ev and Stesmans, 2000)."], "quench_ps": 13.8, "partly_crystallised": false, "density_g_cm3": 4.732, "optical_permittivity_zz": 2.854, "gap_ev": {"r2scan": 4.742, "hse06": 5.873, "dielectric_dependent_pbe0": 7.598, "dielectric_dependent_pbe0_with_vibrations": 7.397}, "cations": {"B": {"anions_around": 2.963, "median_bond_angstrom": 1.376}, "Hf": {"anions_around": 6.056, "median_bond_angstrom": 2.113}}, "largest_force_left_ev_angstrom": 0.037, "structure_from_learned_potential": {"lattice_angstrom": [[11.781, 0.0, 0.0], [0.0, 11.781, 0.0], [0.0, 0.0, 11.781]], "sites_fractional": [["O", 0.5326, 0.5286, 0.2155], ["Hf", 0.5009, 0.4572, 0.0685], ["O", 0.2991, 0.7461, 0.9524], ["O", 0.6313, 0.5072, 0.9751], ["O", 0.9636, 0.8643, 0.7832], ["N", 0.5851, 0.5941, 0.464], ["B", 0.4881, 0.5205, 0.4974], ["B", 0.1839, 0.7963, 0.4489], ["Hf", 0.6996, 0.1892, 0.0413], ["O", 0.1161, 0.8043, 0.8976], ["O", 0.7039, 0.9807, 0.4695], ["B", 0.0769, 0.9078, 0.9627], ["B", 0.1907, 0.7114, 0.9323], ["O", 0.4535, 0.0118, 0.1266], ["B", 0.9515, 0.138, 0.0578], ["B", 0.6466, 0.9701, 0.6955], ["B", 0.2712, 0.3559, 0.1773], ["B", 0.3901, 0.6761, 0.9788], ["B", 0.5591, 0.7142, 0.4745], ["O", 0.781, 0.9184, 0.2542], ["O", 0.0826, 0.7506, 0.4184], ["O", 0.6571, 0.5799, 0.6965], ["B", 0.7831, 0.8018, 0.2362], ["O", 0.4995, 0.7049, 0.9595], ["B", 0.56, 0.7809, 0.8932], ["O", 0.9658, 0.2909, 0.7032], ["O", 0.7074, 0.255, 0.2162], ["B", 0.7233, 0.3598, 0.2557], ["Hf", 0.8954, 0.2942, 0.8538], ["O", 0.8476, 0.0936, 0.0803], ["O", 0.6458, 0.7878, 0.4511], ["O", 0.2024, 0.2892, 0.9512], ["Hf", 0.9811, 0.3813, 0.5613], ["O", 0.5118, 0.8786, 0.8632], ["Hf", 0.8045, 0.8108, 0.753], ["B", 0.6663, 0.8839, 0.5124], ["O", 0.4548, 0.7576, 0.4985], ["O", 0.9635, 0.4469, 0.9167], ["O", 0.2564, 0.7242, 0.5052], ["O", 0.2154, 0.9072, 0.4268], ["Hf", 0.2467, 0.4461, 0.9516], ["B", 0.2268, 0.1656, 0.2632], ["N", 0.7731, 0.3863, 0.5636], ["O", 0.1989, 0.4435, 0.1297], ["O", 0.8253, 0.737, 0.6079], ["N", 0.8999, 0.7596, 0.2188], ["N", 0.9967, 0.5704, 0.1942], ["O", 0.0686, 0.9464, 0.2974], ["O", 0.9368, 0.5305, 0.6355], ["B", 0.7222, 0.3669, 0.6768], ["Hf", 0.4581, 0.0368, 0.8623], ["O", 0.1482, 0.6066, 0.9342], ["O", 0.3828, 0.5704, 0.5128], ["O", 0.7963, 0.3277, 0.0058], ["O", 0.3208, 0.3695, 0.6866], ["O", 0.0057, 0.885, 0.0467], ["N", 0.2121, 0.2887, 0.262], ["O", 0.8687, 0.6504, 0.8251], ["Hf", 0.0786, 0.4124, 0.2593], ["B", 0.9374, 0.179, 0.3704], ["Hf", 0.9449, 0.9519, 0.1916], ["O", 0.7768, 0.409, 0.7767], ["Hf", 0.6659, 0.5804, 0.2984], ["O", 0.4339, 0.1507, 0.5722], ["O", 0.708, 0.3945, 0.3677], ["B", 0.354, 0.0634, 0.0981], ["O", 0.8872, 0.0998, 0.3183], ["O", 0.3769, 0.3533, 0.1371], ["O", 0.4118, 0.3947, 0.9116], ["O", 0.96, 0.3374, 0.18], ["O", 0.7834, 0.1629, 0.8669], ["O", 0.3697, 0.5701, 0.0214], ["O", 0.0252, 0.4834, 0.4078], ["O", 0.7487, 0.4563, 0.1928], ["O", 0.623, 0.314, 0.6936], ["B", 0.7184, 0.069, 0.8496], ["B", 0.1603, 0.9833, 0.3568], ["B", 0.726, 0.3256, 0.4652], ["Hf", 0.4638, 0.3006, 0.6394], ["N", 0.2671, 0.1146, 0.1583], ["O", 0.1924, 0.0963, 0.3518], ["B", 0.0511, 0.7934, 0.7926], ["Hf", 0.717, 0.5679, 0.8497], ["O", 0.6242, 0.0726, 0.9223], ["B", 0.9192, 0.6579, 0.1476], ["O", 0.4984, 0.4078, 0.5145], ["B", 0.3632, 0.6852, 0.5056], ["O", 0.6413, 0.0678, 0.1571], ["O", 0.122, 0.0024, 0.9238], ["O", 0.9822, 0.2581, 0.426], ["B", 0.5358, 0.044, 0.2017], ["Hf", 0.0146, 0.5603, 0.7872], ["O", 0.9911, 0.1989, 0.9667], ["B", 0.4731, 0.2939, 0.9098], ["O", 0.1727, 0.4618, 0.7863], ["N", 0.738, 0.9795, 0.7709], ["Hf", 0.7687, 0.5836, 0.5693], ["O", 0.6458, 0.8726, 0.6291], ["O", 0.1421, 0.4011, 0.5979], ["O", 0.3683, 0.0223, 0.7193], ["O", 0.4592, 0.2164, 0.8261], ["Hf", 0.6972, 0.0832, 0.3364], ["O", 0.5504, 0.2844, 0.0001], ["O", 0.8544, 0.6246, 0.0576], ["O", 0.6924, 0.731, 0.2315], ["B", 0.4459, 0.0667, 0.6481], ["O", 0.5596, 0.0474, 0.6898], ["Hf", 0.9739, 0.6441, 0.3544], ["B", 0.2138, 0.4083, 0.6871], ["O", 0.335, 0.0646, 0.9783], ["O", 0.5303, 0.0543, 0.3156], ["O", 0.8155, 0.6059, 0.4031], ["Hf", 0.1677, 0.1393, 0.012], ["O", 0.6684, 0.746, 0.8603], ["O", 0.7138, 0.2132, 0.4498], ["O", 0.0823, 0.7044, 0.7305], ["O", 0.0367, 0.1004, 0.1283], ["Hf", 0.8868, 0.4546, 0.0791]]}, "structure_after_r2scan": {"lattice_angstrom": [[11.886, 0.167, 0.014], [0.167, 11.662, 0.185], [0.014, 0.185, 11.8]], "sites_fractional": [["O", 0.5384, 0.5352, 0.21], ["Hf", 0.4992, 0.4595, 0.0704], ["O", 0.2933, 0.748, 0.943], ["O", 0.627, 0.5049, 0.971], ["O", 0.9484, 0.8646, 0.7863], ["N", 0.5858, 0.5972, 0.4555], ["B", 0.4942, 0.5191, 0.4877], ["B", 0.1752, 0.7886, 0.4587], ["Hf", 0.7026, 0.1904, 0.0394], ["O", 0.109, 0.8067, 0.893], ["O", 0.712, 0.9794, 0.4719], ["B", 0.0792, 0.9104, 0.9607], ["B", 0.1857, 0.7132, 0.9284], ["O", 0.4583, 0.0102, 0.1379], ["B", 0.957, 0.1396, 0.062], ["B", 0.6404, 0.9753, 0.6943], ["B", 0.2757, 0.3535, 0.1829], ["B", 0.3836, 0.6769, 0.9746], ["B", 0.5532, 0.7174, 0.4682], ["O", 0.7869, 0.922, 0.2569], ["O", 0.0746, 0.7454, 0.43], ["O", 0.6497, 0.5768, 0.6892], ["B", 0.7876, 0.8052, 0.2352], ["O", 0.4926, 0.7, 0.9526], ["B", 0.5553, 0.7789, 0.8916], ["O", 0.9696, 0.288, 0.7052], ["O", 0.7126, 0.2559, 0.2155], ["B", 0.7275, 0.3609, 0.2536], ["Hf", 0.896, 0.2909, 0.8528], ["O", 0.8541, 0.0966, 0.0863], ["O", 0.636, 0.7949, 0.4515], ["O", 0.2055, 0.291, 0.9573], ["Hf", 0.9839, 0.3779, 0.5608], ["O", 0.5121, 0.8838, 0.8714], ["Hf", 0.7946, 0.8094, 0.749], ["B", 0.6633, 0.8862, 0.5137], ["O", 0.4464, 0.7566, 0.4912], ["O", 0.9621, 0.4448, 0.9116], ["O", 0.2512, 0.7117, 0.5084], ["O", 0.2052, 0.9011, 0.4403], ["Hf", 0.245, 0.4497, 0.9559], ["B", 0.2268, 0.1599, 0.268], ["N", 0.7737, 0.3835, 0.5607], ["O", 0.2016, 0.4425, 0.1328], ["O", 0.8158, 0.7375, 0.6048], ["N", 0.903, 0.76, 0.2169], ["N", 0.0002, 0.5688, 0.1963], ["O", 0.0796, 0.9348, 0.2898], ["O", 0.9313, 0.5286, 0.629], ["B", 0.7224, 0.3614, 0.672], ["Hf", 0.4587, 0.0438, 0.8667], ["O", 0.1447, 0.6086, 0.9379], ["O", 0.3865, 0.5649, 0.5], ["O", 0.7982, 0.3295, 0.0041], ["O", 0.3252, 0.386, 0.6817], ["O", 0.0075, 0.8894, 0.0446], ["N", 0.2158, 0.2841, 0.2653], ["O", 0.8591, 0.6433, 0.8187], ["Hf", 0.0796, 0.409, 0.2592], ["B", 0.9438, 0.1728, 0.3763], ["Hf", 0.951, 0.9504, 0.1921], ["O", 0.7742, 0.4028, 0.772], ["Hf", 0.6695, 0.5837, 0.2923], ["O", 0.4218, 0.1598, 0.575], ["O", 0.7093, 0.396, 0.3645], ["B", 0.3577, 0.0606, 0.1073], ["O", 0.8988, 0.0934, 0.3238], ["O", 0.3822, 0.3536, 0.1455], ["O", 0.4093, 0.4008, 0.9144], ["O", 0.9664, 0.3343, 0.1769], ["O", 0.7894, 0.1567, 0.8701], ["O", 0.3644, 0.5729, 0.0259], ["O", 0.0264, 0.4786, 0.4077], ["O", 0.7552, 0.458, 0.19], ["O", 0.6251, 0.3081, 0.6899], ["B", 0.7178, 0.0701, 0.8485], ["B", 0.1581, 0.9761, 0.36], ["B", 0.7309, 0.3244, 0.4628], ["Hf", 0.4649, 0.3051, 0.6395], ["N", 0.268, 0.108, 0.1652], ["O", 0.1864, 0.0902, 0.3559], ["B", 0.0381, 0.7944, 0.7942], ["Hf", 0.7103, 0.5608, 0.8418], ["O", 0.6247, 0.078, 0.9209], ["B", 0.9241, 0.6583, 0.1467], ["O", 0.5095, 0.4057, 0.5097], ["B", 0.3605, 0.6798, 0.4999], ["O", 0.6435, 0.0712, 0.1565], ["O", 0.1315, 0.0031, 0.9259], ["O", 0.9853, 0.2536, 0.4287], ["B", 0.542, 0.0447, 0.2069], ["Hf", 0.0084, 0.5562, 0.7781], ["O", 0.9951, 0.1984, 0.968], ["B", 0.4727, 0.2997, 0.9111], ["O", 0.1741, 0.4667, 0.7888], ["N", 0.7315, 0.9826, 0.7683], ["Hf", 0.7637, 0.5845, 0.5642], ["O", 0.6392, 0.8766, 0.6304], ["O", 0.1393, 0.4067, 0.6049], ["O", 0.3649, 0.0294, 0.7278], ["O", 0.4585, 0.2249, 0.8268], ["Hf", 0.707, 0.0824, 0.3346], ["O", 0.5508, 0.286, 0.9998], ["O", 0.8614, 0.6272, 0.0562], ["O", 0.6961, 0.7385, 0.2294], ["B", 0.4379, 0.0733, 0.6516], ["O", 0.5524, 0.0534, 0.6884], ["Hf", 0.9738, 0.6419, 0.3556], ["B", 0.2157, 0.4172, 0.6893], ["O", 0.3406, 0.0655, 0.9868], ["O", 0.5416, 0.0537, 0.3208], ["O", 0.816, 0.6061, 0.3995], ["Hf", 0.1722, 0.1381, 0.0166], ["O", 0.6606, 0.741, 0.8544], ["O", 0.727, 0.211, 0.4471], ["O", 0.0692, 0.7058, 0.731], ["O", 0.0423, 0.1003, 0.1325], ["Hf", 0.8903, 0.4544, 0.0758]]}, "run_times": ["r²SCAN and HSE06 on the channel's crystal in our DFT code (8 atoms): 26 s on 16 vCPUs (Intel Xeon).", "melt, quench and vibrations of the glass with PET-MAD, 6 runs (118 atoms): 1,374 to 3,660 s each on 4 vCPUs (AMD EPYC, Intel Xeon).", "r²SCAN relaxation of the glass in our DFT code, 6 runs (118 atoms): 161 to 790 s each on 16 vCPUs (AMD EPYC, Intel Xeon).", "levels of the glass in our DFT code, once with HSE06 and twice with dielectric-dependent PBE0, 6 runs (118 atoms): 433 to 765 s each on 16 vCPUs (AMD EPYC, Intel Xeon).", "melt and quench of the insulator on the channel with PET-MAD, 10 runs (234 atoms): 495 to 1,860 s each on 16 vCPUs (AMD EPYC, Intel Xeon).", "r²SCAN relaxation of the stack in our DFT code, 10 runs (234 atoms): 176 to 423 s each on 16 vCPUs (AMD EPYC, Intel Xeon)."]}